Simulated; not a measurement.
{"formula": "ZrCoGe", "space_group": "P4/nmm", "property": "magnetocrystalline anisotropy and orbital moments", "method": {"name": "r²SCAN with spin–orbit coupling, in the projected form, by second variation, summed by tetrahedra", "program": "dft", "known_error": "On 20 ferromagnetic metals in our tests, given their measured structures and orders, it had the measured easy direction for 16 and the anisotropy constant within a factor of two for 10, but another order can reverse its sign. r²SCAN has no unique form for spins that can tilt. On 60 random magnets with small cells, in the DFT code but with smearing, older PAW data and coarser k-meshes, the spin–orbit part in its multicollinear form, which we trust less, differed from the projected form's by a median of 21%, and had the other sign for 6. In the projected form, second variation came within 10% of self-consistent runs for 56 of the 58 of those that had both."}, "notes": ["The anisotropy is for 0 K, and includes the dipolar energy. We haven't tested the orbital moments against measurements.", "The remaining notes are on the crystal's structure and ground state.", "r²SCAN puts the magnetic metals Cr, Fe and Co too low in energy beside many of their compounds, so one that has been made can seem unstable, most of all where that element is among its competing phases.", "r²SCAN can give a metal moments that are too large, or that the real one lacks, and can choose the wrong order."], "caution": "Some of these results are doubtful; see the notes after them.", "structure": {"origin_choice": 2, "cell": {"a": 3.903, "c": 6.28}, "sites": [["Zr", "2c", 0.25, 0.25, 0.3071], ["Co", "2a", 0.75, 0.25, 0], ["Ge", "2c", 0.25, 0.25, 0.7704]], "relaxed_in": "r²SCAN", "starting_structure": "a calculated one from the Alexandria database"}, "values": {"anisotropy_constant_MJ_per_m3": 0.019, "anisotropy_energy_meV_per_magnetic_atom": 0.0057, "easy_axis": "c", "direction_is_clear_of_the_k_point_error": false, "spin_magnetisation_T": 0.21, "orbital_moments_μB": {"spins along c": {"Zr": -0.004, "Co": 0.047}, "spins along a": {"Zr": -0.009, "Co": 0.042}}}, "ground_state": {"method": "r²SCAN", "program": "dft", "energy_above_hull_meV_per_atom": 24, "magnetic_order": "ferromagnetic"}, "notes_on_the_results": {"notes": ["Spin–orbit coupling is added to the collinear state by second variation. In r²SCAN the spin moments within atomic spheres are Zr −0.04, Co 0.98 μB.", "The easy axis comes out as c. Spins at right angles to it, along a, cost 0.0057 meV per magnetic atom more, so K = 0.0191 MJ/m³, to within about 0.0208 from the k-points and how they are summed. K is too near its error, so which direction is easier isn't settled.", "In meV per magnetic atom, the energy along a less that along c is made of +0.0063 from spin–orbit coupling in second variation with smearing, +0.0065 from removing the smearing and −0.0071 from the dipolar fields between the atoms (without a sample's shape). Half the change in each element's spin–orbit energy is Zr +0.0136, Co −0.0333, Ge +0.0233. That splits what two elements cause together equally between them, and would add up to the first part if second order were exact. The shares leave out what removing the smearing adds, so they are at best a rough guide to which element causes the anisotropy.", "Orbital moments are means over a site's atoms, projected on orthogonalised (Löwdin) atomic orbitals, in second variation, and positive where parallel to the atom's spin.", "The anisotropy field 2|K|/M would be 0.224 T and the hardness 0.72, but no field, magnetic hardness or energy product is given as a value, since K's sign isn't settled.", "The elements' parts nearly cancel, so second variation may be far off a self-consistent result.", "The dipolar part is summed over the spin density of the run without spin–orbit coupling. It leaves out each atom's field on itself, taking an atom to be all the points that lie nearest to it.", "In its projected form, r²SCAN sees the spin density only along the direction that is being tested, so a tilt of the spins away from that direction has no exchange field.", "The finest k-mesh has 3,456 points. The directions' energies are summed on it by tetrahedra, which have no smearing but converge more slowly with the k-mesh. The density, the spin and orbital moments and the elements' shares have a Gaussian smearing of 0.1 eV. The PAW data and the cutoff, of 561 eV, are the defaults of the DFT code.", "The remaining notes are on the crystal's structure and ground state.", "The crystal lies 24 meV per atom above another structure of this formula, one from the Materials Project in space group Pnma."]}, "run_times": {"this_property": ["r²SCAN single point (6 atoms, 432 k-points, spin-polarised): 29 s on 4 vCPUs (Intel Xeon).", "NumPy and SciPy, dipolar sum over the spin density: 5 s on 4 vCPUs (Intel Xeon).", "r²SCAN single point with force-theorem magnetic anisotropy, continued from the converged state (6 atoms, 432 k-points, 3,456-point k-mesh for the non-self-consistent bands, spin-polarised): 4.8 min on 4 vCPUs (Intel Xeon).", "Together these used 22 vCPU-minutes."]}}